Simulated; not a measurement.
{"formula": "Ca4Al6O13", "space_group": "I-43m", "property": "band gap", "method": {"name": "HSE06, without phonons or spin–orbit coupling, but for the values that name the coupling", "program": "dft"}, "caution": "The crystal's structure or ground state is in some doubt; see the notes after the results.", "structure": {"cell": {"a": 8.794}, "sites": [["Ca", "8c", 0.1538, 0.1538, 0.1538], ["Al", "12d", 0.25, 0.5, 0], ["O", "2a", 0, 0, 0], ["O", "24g", 0.1396, 0.1396, 0.41]], "relaxed_in": "r²SCAN", "starting_structure": "a calculated one from the Materials Project"}, "values": {"band_gap_eV": 5.56, "gap_type": "indirect, but nearly direct", "valence_top_at": "H", "conduction_bottom_at": "Γ", "least_direct_gap_eV": 5.58, "least_direct_gap_at": "Γ", "band_gap_with_spin_orbit_eV": 5.55}, "ground_state": {"method": "r²SCAN", "program": "dft", "energy_above_hull_meV_per_atom": 38, "band_gap_eV": 4.52, "magnetic_order": "none"}, "notes_on_the_results": {"notes": ["The gap with spin–orbit coupling is HSE06's, less the 0.01 eV that the coupling takes from the gap in r²SCAN on this structure.", "The remaining notes are on the crystal's structure and ground state.", "Learned potentials relaxed some other structures of this formula and put them higher, and DFT didn't calculate them, so one may still be lower."], "on_the_method": {"known_error": "In our tests on crystals other than halides to which it gave 4 to 6 eV, HSE06 missed 14 measured band gaps by 0.4 eV on average, nearly always too narrow, and 28 edges of absorption by as much, either way."}}, "run_times": {"this_property": ["HSE06 single point with band energies (23 atoms, 3×3×3 k-mesh, bands at 1 k-point): 33 s on 16 vCPUs (AMD EPYC).", "r²SCAN+SOC single point with band energies (23 atoms, 3×3×3 k-mesh, with a search for the band edges): 2.5 min on 16 vCPUs (Intel Xeon).", "Together these used 48 vCPU-minutes.", "Of these, the runs added for a study of the band edges with spin–orbit coupling used 39 vCPU-minutes."]}}